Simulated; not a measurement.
{"material": "amorphous La₀.₈Y₀.₂O₁.₀₉N₀.₂₇ on monolayer MoSe₂", "family": "amorphous insulators on monolayer channels", "design": {"channel": "MoSe2", "host": "La", "guest": "Y", "share": 0.2, "nitrogen": 0.2}, "what": "one cell of amorphous La₀.₈Y₀.₂O₁.₀₉N₀.₂₇", "formula": "La31Y8N11O42", "method": "Quenched from the melt with the learned potential PET-MAD, which also gave the vibrations, and relaxed with its cell in r²SCAN (our DFT code). The gap with vibrations is from one snapshot, so its difference from the gap at rest is noisy. A gap is at Γ. It passes over one filled level for every 20 anions, and up to as many empty ones that are spread over fewer than ten atoms. The optical permittivity is from r²SCAN in VASP.", "check_against_measurements": {"summary": "This method failed its check, against 20 barriers for holes by photoemission on MoS₂ and WS₂ of one or more layers. A change of insulator was 1.31 eV off (root mean square), where 0.5 was allowed and predicting no change gives 1.28. The values were 1.0 eV off, and the worst, one each of TiO₂ and ZnO, 2.5 eV. Three changes of channel on silica were 0.95 eV off, against 0.57. Six conduction edges by internal photoemission were from 0.4 eV too low to 1.4 eV too high. These figures are from before hydrogen was tethered to the anions in the melt. The channel's gap, which the barrier for electrons subtracts, is unchecked, as are the density, the permittivity and the bonds.", "properties": {}}, "caveats": ["By our own rule, a cell is partly crystallised if its cations' strongest Bragg peak is over half a perfect crystal's. Glassy ones have 0.15 to 0.4 of it, and some lie between.", "The hybrid's gaps of these glasses can miss those of real films by about 2 eV either way. Silica's is 9.9 eV against a measured 8.9 (Afanas'ev and Stesmans, 2000)."], "quench_ps": 13.8, "partly_crystallised": false, "density_g_cm3": 5.565, "optical_permittivity_zz": 4.488, "gap_ev": {"r2scan": 2.076, "hse06": 2.779, "dielectric_dependent_pbe0": 3.316, "dielectric_dependent_pbe0_with_vibrations": 3.263}, "cations": {"La": {"anions_around": 5.581, "median_bond_angstrom": 2.461}, "Y": {"anions_around": 5.625, "median_bond_angstrom": 2.283}}, "largest_force_left_ev_angstrom": 0.047, "structure_from_learned_potential": {"lattice_angstrom": [[12.053, 0.0, 0.0], [0.0, 12.053, 0.0], [0.0, 0.0, 12.053]], "sites_fractional": [["O", 0.471, 0.5077, 0.9119], ["Y", 0.1789, 0.4888, 0.2904], ["Y", 0.8954, 0.0014, 0.8116], ["La", 0.5238, 0.3928, 0.7481], ["O", 0.8525, 0.6395, 0.3284], ["La", 0.7837, 0.2232, 0.6095], ["La", 0.707, 0.7603, 0.2591], ["La", 0.2551, 0.756, 0.4732], ["N", 0.8766, 0.8734, 0.2801], ["O", 0.5659, 0.4167, 0.2979], ["O", 0.6466, 0.1511, 0.3787], ["N", 0.3152, 0.9126, 0.3925], ["O", 0.7663, 0.6432, 0.0919], ["La", 0.3862, 0.3198, 0.1967], ["La", 0.855, 0.7763, 0.5645], ["O", 0.8772, 0.1546, 0.9248], ["O", 0.4721, 0.8056, 0.6733], ["O", 0.5975, 0.7364, 0.9277], ["N", 0.7104, 0.3408, 0.8061], ["La", 0.4474, 0.5839, 0.3091], ["La", 0.6173, 0.9428, 0.6893], ["O", 0.3439, 0.0361, 0.8309], ["O", 0.1434, 0.5683, 0.4599], ["Y", 0.3771, 0.1459, 0.6854], ["O", 0.812, 0.8404, 0.7375], ["N", 0.4063, 0.2688, 0.8305], ["O", 0.2886, 0.2538, 0.0442], ["La", 0.9472, 0.968, 0.1213], ["O", 0.9263, 0.3485, 0.6778], ["O", 0.8509, 0.1144, 0.2191], ["La", 0.2184, 0.9444, 0.9255], ["O", 0.3317, 0.4034, 0.3813], ["O", 0.3137, 0.4954, 0.1449], ["O", 0.5129, 0.0777, 0.5872], ["O", 0.3892, 0.1653, 0.3395], ["La", 0.0815, 0.0071, 0.5302], ["Y", 0.2399, 0.2348, 0.4288], ["O", 0.5936, 0.589, 0.6971], ["O", 0.1244, 0.8512, 0.1736], ["O", 0.9069, 0.885, 0.955], ["La", 0.2405, 0.0001, 0.2363], ["Y", 0.7507, 0.5018, 0.7025], ["N", 0.6047, 0.9485, 0.2332], ["O", 0.142, 0.3454, 0.5493], ["La", 0.9925, 0.4735, 0.526], ["La", 0.2377, 0.6889, 0.1133], ["La", 0.9689, 0.2243, 0.3278], ["O", 0.849, 0.5602, 0.8428], ["O", 0.3043, 0.7732, 0.9414], ["La", 0.294, 0.4761, 0.569], ["La", 0.9, 0.3722, 0.8865], ["La", 0.5898, 0.568, 0.0463], ["O", 0.9382, 0.3584, 0.0718], ["La", 0.9043, 0.5161, 0.1755], ["La", 0.088, 0.2337, 0.703], ["La", 0.7974, 0.7327, 0.9112], ["O", 0.3145, 0.5254, 0.7512], ["N", 0.9101, 0.404, 0.3675], ["La", 0.7324, 0.488, 0.3989], ["O", 0.6158, 0.6428, 0.3906], ["La", 0.5266, 0.286, 0.4425], ["La", 0.655, 0.1288, 0.1752], ["Y", 0.4226, 0.1434, 0.9702], ["La", 0.5134, 0.8734, 0.0649], ["La", 0.0186, 0.7469, 0.3106], ["La", 0.2966, 0.4089, 0.9122], ["La", 0.4302, 0.6826, 0.8153], ["O", 0.4068, 0.312, 0.591], ["N", 0.7431, 0.0843, 0.7359], ["O", 0.5251, 0.2438, 0.0941], ["La", 0.0966, 0.2447, 0.0612], ["O", 0.0488, 0.815, 0.5028], ["N", 0.0728, 0.595, 0.1781], ["La", 0.7837, 0.0046, 0.3922], ["N", 0.5118, 0.6951, 0.1586], ["N", 0.918, 0.1164, 0.4964], ["O", 0.4024, 0.6307, 0.5033], ["O", 0.8289, 0.5872, 0.5649], ["La", 0.4924, 0.9903, 0.405], ["O", 0.1073, 0.3236, 0.875], ["O", 0.1289, 0.1017, 0.3648], ["O", 0.1528, 0.3052, 0.258], ["O", 0.667, 0.382, 0.5576], ["Y", 0.7026, 0.1723, 0.8866], ["O", 0.2677, 0.67, 0.3017], ["O", 0.2232, 0.1368, 0.5896], ["Y", 0.5625, 0.7003, 0.5563], ["O", 0.0512, 0.0406, 0.7327], ["O", 0.1125, 0.0581, 0.0601], ["N", 0.6805, 0.8603, 0.5158], ["O", 0.5919, 0.0517, 0.9813], ["O", 0.35, 0.9881, 0.0666]]}, "structure_after_r2scan": {"lattice_angstrom": [[12.29, 0.409, 0.082], [0.409, 12.305, -0.0], [0.082, -0.0, 11.544]], "sites_fractional": [["O", 0.492, 0.4988, 0.9019], ["Y", 0.1869, 0.4888, 0.2671], ["Y", 0.8483, 0.0289, 0.847], ["La", 0.5304, 0.4072, 0.7106], ["O", 0.9051, 0.6718, 0.4172], ["La", 0.7929, 0.2393, 0.6294], ["La", 0.7569, 0.7617, 0.3006], ["La", 0.3014, 0.7899, 0.5383], ["N", 0.9198, 0.8941, 0.3409], ["O", 0.5682, 0.4453, 0.2099], ["O", 0.6278, 0.1244, 0.3408], ["N", 0.3552, 0.8889, 0.3904], ["O", 0.7648, 0.6672, 0.1234], ["La", 0.4203, 0.319, 0.1829], ["La", 0.877, 0.7908, 0.5818], ["O", 0.778, 0.1534, 0.9713], ["O", 0.464, 0.7986, 0.6635], ["O", 0.6231, 0.7327, 0.9115], ["N", 0.6995, 0.3459, 0.8024], ["La", 0.4444, 0.6034, 0.2952], ["La", 0.6165, 0.9408, 0.7162], ["O", 0.3006, 0.0502, 0.8293], ["O", 0.134, 0.5731, 0.4473], ["Y", 0.3575, 0.1461, 0.6818], ["O", 0.8062, 0.8662, 0.7662], ["N", 0.4441, 0.2482, 0.8147], ["O", 0.3132, 0.2442, 0.0454], ["La", 0.9747, 0.9666, 0.1566], ["O", 0.9097, 0.3873, 0.6835], ["O", 0.8516, 0.1096, 0.2325], ["La", 0.2084, 0.9384, 0.9394], ["O", 0.3471, 0.4203, 0.3569], ["O", 0.2951, 0.4701, 0.1044], ["O", 0.4921, 0.073, 0.575], ["O", 0.3708, 0.1699, 0.3211], ["La", 0.0695, 0.0208, 0.507], ["Y", 0.2254, 0.2404, 0.4209], ["O", 0.6205, 0.5736, 0.684], ["O", 0.153, 0.8558, 0.1586], ["O", 0.8755, 0.9075, 0.9998], ["La", 0.2689, 0.9926, 0.244], ["Y", 0.7819, 0.5121, 0.7538], ["N", 0.6286, 0.9073, 0.2213], ["O", 0.1244, 0.3652, 0.5305], ["La", 0.9681, 0.5059, 0.5072], ["La", 0.2457, 0.6788, 0.0867], ["La", 0.9566, 0.2483, 0.3083], ["O", 0.8236, 0.5259, 0.9344], ["O", 0.2814, 0.7629, 0.9027], ["La", 0.2831, 0.4848, 0.547], ["La", 0.8671, 0.3088, 0.9185], ["La", 0.6092, 0.5544, 0.0384], ["O", 0.9463, 0.3329, 0.0967], ["La", 0.909, 0.5212, 0.1497], ["La", 0.0777, 0.2717, 0.6989], ["La", 0.8072, 0.7455, 0.9332], ["O", 0.3393, 0.5209, 0.7357], ["N", 0.8708, 0.4234, 0.3463], ["La", 0.6879, 0.4455, 0.3697], ["O", 0.6316, 0.6286, 0.3805], ["La", 0.5077, 0.2269, 0.4546], ["La", 0.6796, 0.0841, 0.142], ["Y", 0.413, 0.1126, 0.9624], ["La", 0.5269, 0.8474, 0.0609], ["La", 0.0734, 0.7383, 0.3375], ["La", 0.3206, 0.3999, 0.9031], ["La", 0.4374, 0.6736, 0.822], ["O", 0.3573, 0.2948, 0.5671], ["N", 0.7161, 0.0947, 0.7275], ["O", 0.5428, 0.2003, 0.0654], ["La", 0.1278, 0.2528, 0.0621], ["O", 0.1044, 0.8327, 0.5332], ["N", 0.0647, 0.6019, 0.1736], ["La", 0.7947, 0.0268, 0.4122], ["N", 0.4606, 0.6768, 0.1025], ["N", 0.9168, 0.1455, 0.4888], ["O", 0.4146, 0.6304, 0.5036], ["O", 0.8784, 0.6279, 0.6618], ["La", 0.5301, 0.9517, 0.401], ["O", 0.1436, 0.3305, 0.8732], ["O", 0.1301, 0.1009, 0.3433], ["O", 0.1401, 0.318, 0.2635], ["O", 0.6363, 0.3421, 0.532], ["Y", 0.6236, 0.1942, 0.8715], ["O", 0.2657, 0.6582, 0.2833], ["O", 0.1928, 0.139, 0.5893], ["Y", 0.5804, 0.6931, 0.5538], ["O", 0.9476, 0.1623, 0.7897], ["O", 0.1087, 0.07, 0.0576], ["N", 0.6847, 0.8453, 0.5129], ["O", 0.5674, 0.0085, 0.9168], ["O", 0.3569, 0.9672, 0.0606]]}, "run_times": ["r²SCAN and HSE06 on the channel in our DFT code, 2 runs (3 to 12 atoms): 10 to 58 s each on 16 vCPUs (AMD EPYC).", "melt, quench and vibrations of the glass with PET-MAD, 6 runs (92 atoms): 670 to 2,050 s each on 4 vCPUs (AMD EPYC, Intel Xeon).", "r²SCAN relaxation of the glass in our DFT code, 6 runs (92 atoms): 387 to 1,083 s each on 16 vCPUs (AMD EPYC, Intel Xeon).", "levels of the glass in our DFT code, once with HSE06 and twice with dielectric-dependent PBE0, 6 runs (92 atoms): 293 to 588 s each on 16 vCPUs (AMD EPYC, Intel Xeon).", "melt and quench of the film with PET-MAD, 16 runs (118 atoms): 1,355 to 2,340 s each on 4 vCPUs (AMD EPYC).", "relaxation of the sheet on the film with PET-MAD and D3, 16 runs (154 atoms): 227 to 676 s each on 4 vCPUs (AMD EPYC, Intel Xeon).", "r²SCAN+rVV10 relaxation of the stack in our DFT code, 16 runs (154 atoms): 108 to 465 s each on 16 vCPUs (AMD EPYC, Intel Xeon)."]}